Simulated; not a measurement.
{"formula": "TiNbPt2", "space_group": "P4/mmm", "property": "orbital make-up of the electronic states", "method": {"name": "r²SCAN, with Löwdin's projections of the states", "program": "our DFT code", "known_error": "In our tests on 61 crystals, our DFT code and VASP agreed within 0.05 eV on a centre and 1 point on a share nine times in ten, but another choice of orbitals often changes a share by 10 to 60% of itself, and typically moves a centre by 0.1 eV, or by 0.3 for an early metal's d and 0.7 for a metal's p."}, "notes": ["Our DFT code projects the states on free atoms' orbitals, made orthogonal by Löwdin's method, and our own script averages over energy, so counts and shares are approximate.", "A shell's centre is the mean energy of the middle 80% of its filled states, over all its element's atoms, and its marks are the means around their 10% and 90% points. Its count includes its share of the bonds, so a formally empty shell has one too.", "Energies are from the Fermi level, and states are counted down to −12 eV, or −17 for Ti 3d and Nb 4d. A shell may have gaps between its marks, so its centre is a mean and needn't be a level. Weight in a distant band can pull a mark far out, and the centre too.", "Densities of states are of both spins, and are converged to about 5%, except beside narrow peaks and in dips. Those at the Fermi level are averaged over about 0.1 eV, so beside a steep edge they take in its tail.", "The rest of the states lies in shells that aren't named, such as most elements' outer s, or in no orbital, as between the atoms. Most metals' empty p shells aren't projected on, so their neighbours' counts and shares take in part of that weight.", "These states are calculated without spin–orbit coupling, which would split Pt 5d.", "The remaining notes are on the crystal's structure and ground state.", "r²SCAN can give a metal moments that are too large, or that the real one lacks, and can choose the wrong order."], "caution": "The crystal's structure or ground state is in some doubt; see the notes after the results.", "values": {"filled_shells": {"Ti 3d": {"electrons_per_atom": 2.8, "centre_eV": -2.14, "lower_mark_eV": -5.4, "upper_mark_eV": -0.3}, "Nb 4d": {"electrons_per_atom": 4.2, "centre_eV": -2.55, "lower_mark_eV": -5.8, "upper_mark_eV": -0.4}, "Pt 5d": {"electrons_per_atom": 8.8, "centre_eV": -4.19, "lower_mark_eV": -5.9, "upper_mark_eV": -2.2}}, "states_at_the_fermi_level_per_eV_per_atom": 0.63, "mean_states_per_eV_per_atom_in_ranges_from_the_fermi_level": {"−1.5 to 0 eV": 0.79, "−0.3 to 0 eV": 0.71, "0 to 0.3 eV": 0.6, "0 to 1.5 eV": 0.86}, "shares_at_the_fermi_level_percent": {"Nb 4d": 35, "Ti 3d": 31, "Pt 5d": 23, "the rest": 11}, "states_at_the_fermi_level_per_eV_per_atom_of_its_element": {"Ti 3d": 0.79, "Nb 4d": 0.87, "Pt 5d": 0.29}}, "structure": {"cell": {"a": 2.805, "c": 8.009}, "sites": [["Ti", "1a", 0, 0, 0], ["Nb", "1b", 0, 0, 0.5], ["Pt", "2h", 0.5, 0.5, 0.2433]], "relaxed_in": "r²SCAN", "starting_structure": "a calculated one from the Alexandria database"}, "ground_state": {"method": "r²SCAN", "program": "our DFT code", "energy_above_hull_meV_per_atom": 13, "magnetic_order": "ferromagnetic", "kind_of_order_is_decided_in_this_method": false}, "notes_on_the_results": {"notes": ["Within 1.5 eV of the Fermi level the density of states, per eV and atom and averaged over about 0.1 eV, is highest (1.21) at +1.20 eV. Within 1.5 eV of the Fermi level it is lowest (0.56) at +0.45 eV.", "The remaining notes are on the crystal's structure and ground state.", "The magnetic order is undecided, since the lowest states are too close to rank with confidence."]}, "run_times": {"this_property": ["Our DFT code, r²SCAN single point with density of states (4 atoms, 845 k-points, 4,232-point k-mesh for the density of states, spin-polarised): 71 s on 4 vCPUs (AMD EPYC)."]}}